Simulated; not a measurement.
{"formula": "C9H9NO2S", "space_group": "P-1", "property": "relaxed structure and formation energy", "method": {"name": "r²SCAN+rVV10", "program": "dft", "known_error": "On molecular and organic crystals with hydrogen in our tests, none with a Hubbard U, it put 14 formation energies 0.1 eV per atom below their measured enthalpies, and made volumes 5% too small, on average. Its competing phases and elements may have used any of our builds. Put on one zero, their energies agreed within 0.13 meV per atom in nine of ten, but about one magnetic run in fifty ended in another state."}, "notes": ["The hull is built from a list of measured and predicted phases of these elements, in the same method. Most of those were relaxed by a learned potential and then loosely by DFT, which in a few left the potential's cell as it was.", "The formation energy leaves out zero-point energy, which matters with so much hydrogen.", "The cohesive energy is relative to free atoms, and not to free molecules.", "An organic compound can lie far above the hull and still keep, since its bonds change only over high barriers.", "The groups are judged by their atoms' distances, and leave out bonds to metals.", "A label such as C1 counts that element's sites, in the structure's order.", "The formation energy is relative to graphite, H₂ molecules, O₂ molecules, N₂ molecules and orthorhombic S₈.", "Our list of phases has no other structure of this formula, so none was compared.", "In a crystal of molecules, the gap in r²SCAN+rVV10 was typically 35 to 45% narrower than by G₀W₀ in our tests."], "structure": {"cell": {"a": 5.435, "b": 8.09, "c": 10.355, "alpha": 79.96, "beta": 85.8, "gamma": 74.44}, "sites": [["C", "2i", 0.0216, 0.1238, 0.215], ["C", "2i", 0.0325, 0.8392, 0.1686], ["C", "2i", 0.1377, 0.9809, 0.1546], ["C", "2i", 0.1559, 0.6801, 0.1059], ["C", "2i", 0.1929, 0.1583, 0.7568], ["C", "2i", 0.1873, 0.7185, 0.4945], ["C", "2i", 0.2027, 0.8761, 0.7114], ["C", "2i", 0.3108, 0.0159, 0.6966], ["C", "2i", 0.3883, 0.6924, 0.0315], ["H", "2i", -0.0116, 0.7229, 0.5215], ["H", "2i", 0.0206, 0.6585, 0.0411], ["H", "2i", 0.1044, 0.2334, 0.2029], ["H", "2i", 0.2045, 0.838, 0.4317], ["H", "2i", 0.2026, 0.5635, 0.1809], ["H", "2i", 0.2739, 0.2689, 0.7454], ["H", "2i", 0.274, 0.6058, 0.4467], ["H", "2i", 0.311, 0.982, 0.096], ["H", "2i", 0.4866, 0.0116, 0.6394], ["O", "2i", 0.3161, 0.5385, 0.725], ["O", "2i", 0.3839, 0.3018, 0.3965], ["N", "2i", 0.4272, 0.2933, 0.0267], ["S", "2i", 0.3553, 0.6914, 0.6393]], "relaxed_in": "r²SCAN+rVV10", "before_relaxation": {"source": "a measured one from the Crystallography Open Database", "space_group": "P-1", "cell": {"a": 5.56, "b": 8.094, "c": 10.901, "alpha": 81.16, "beta": 85.35, "gamma": 74.46}, "sites": [["C", "2i", 0.0162, 0.1282, 0.2164], ["C", "2i", 0.0422, 0.842, 0.1694], ["C", "2i", 0.1353, 0.9865, 0.157], ["C", "2i", 0.1679, 0.684, 0.1065], ["C", "2i", 0.174, 0.1598, 0.7577], ["C", "2i", 0.182, 0.7223, 0.5023], ["C", "2i", 0.1992, 0.8763, 0.7116], ["C", "2i", 0.2945, 0.0194, 0.6983], ["C", "2i", 0.3966, 0.6979, 0.0344], ["H", "2i", 0.0109, 0.7256, 0.5262], ["H", "2i", 0.0511, 0.6657, 0.0517], ["H", "2i", 0.0801, 0.2246, 0.208], ["H", "2i", 0.19, 0.8284, 0.451], ["H", "2i", 0.2073, 0.5833, 0.1694], ["H", "2i", 0.238, 0.2561, 0.7488], ["H", "2i", 0.2518, 0.6268, 0.4567], ["H", "2i", 0.2799, 0.9886, 0.1081], ["H", "2i", 0.4393, 0.0212, 0.6495], ["O", "2i", 0.3286, 0.5422, 0.7126], ["O", "2i", 0.4011, 0.2889, 0.4026], ["N", "2i", 0.425, 0.2897, 0.0204], ["S", "2i", 0.3523, 0.6965, 0.6357]]}}, "values": {"formation_energy_eV_per_atom": -0.156, "energy_above_hull_meV_per_atom": 246, "cohesive_energy_eV_per_atom": 4.88, "band_gap_eV": 4.48, "gap_is_direct": true, "least_direct_gap_eV": 4.48, "density_g_per_cm3": 1.5, "volume_Å3_per_atom": 9.81, "magnetic_order": "none", "covalent_groups_of_non_metals_per_formula_unit": {"C9H9NO2S": 1}, "dimensions_of_bonding": 0, "is_polar": false, "nearest_neighbours_Å": {"C–H": 1.08, "C–N": 1.15, "C–C": 1.39, "O–S": 1.45}, "neighbours": {"C1, C3, C5 and C8": "1 H at 1.08 Å and 2 C at 1.39 to 1.40 Å (C–C–C 119 to 121°)", "C2": "3 C (1 at 1.39, 1 at 1.40 and 1 at 1.51 Å)", "C4": "2 H at 1.10 Å (106° apart) and 2 C at 1.45 and 1.51 Å (C–C–C 113°)", "C6": "3 H at 1.09 Å and 1 S at 1.76 Å", "C7": "2 C at 1.39 Å (121° apart) and 1 S at 1.76 Å", "C9": "1 N at 1.15 Å and 1 C at 1.45 Å (N–C–C 178°)", "H1, H2, H3, H4, H5, H6, H7, H8 and H9": "1 C at 1.08 to 1.10 Å", "O1 and O2": "1 S at 1.45 Å", "N": "1 C at 1.15 Å", "S": "2 O at 1.45 Å (118° apart) and 2 C at 1.76 Å"}, "lowest_mixture_of_other_formulas": [{"formula": "C", "share_of_atoms": 0.398}, {"formula": "H2O", "space_group": "R-3", "share_of_atoms": 0.273, "formation_energy_eV_per_atom": -1.067, "structure_is_from": "the Materials Project"}, {"formula": "(NH4)2S", "space_group": "Fm-3m", "share_of_atoms": 0.188, "formation_energy_eV_per_atom": -0.377, "structure_is_from": "OQMD"}, {"formula": "(NH4)2S5", "space_group": "P2_1/c", "share_of_atoms": 0.085, "formation_energy_eV_per_atom": -0.3, "structure_is_from": "the Materials Project"}, {"formula": "CH4", "space_group": "I-43m", "share_of_atoms": 0.057, "formation_energy_eV_per_atom": -0.258, "structure_is_from": "the Materials Project"}], "energy_above_that_mixture_meV_per_atom": 246}, "measured": ["Measured at an unlisted temperature: a = 5.560 Å, b = 8.094 Å, c = 10.901 Å, α = 81.16°, β = 85.35° and γ = 74.46° (Fun et al., Acta Crystallographica E, 2011; COD 2229417). The relaxed volume is 7.5% smaller. In the measured cell, the relaxed fractional coordinates put every atom but H within 0.15 Å of its measured place, and every H within 0.28 Å. A measured place of H is often rough, above all where it was found with X-rays, which hardly see H and put it too near the atom that it is bonded to.", "Measured: volume 10.60 Å³/atom (296 K, diffraction)."], "notes_on_the_results": {"notes": ["DFT reaches this structure both by itself and after a learned potential has taken the relaxation's first steps. No distortion of lower symmetry was looked for, except any that an order of spins or orbitals brings, so the crystal may be unstable against one.", "Its volume ends 7% smaller than in the measured structure from which it began. The calculation leaves out thermal and zero-point expansion.", "The strongest bonds, judged by their lengths, form separate C₉H₉O₂NS groups, and the shortest contact between those is H–O at 2.18 Å. Between atoms other than H it is C–O at 3.13 Å.", "No moments survive from a start with parallel spins.", "The band gap is direct, at the zone-boundary point k = (0.5, 0.5, 0). The conduction bands are as low at a point near k = (0.46, 0.4, −0.21), to within 0.01 eV. Here k is in the reciprocal axes of the conventional cell."]}, "run_times": {"relaxation_and_ground_state": ["The learned potential PET-MAD, first guess at the structure, which DFT may not use (44 atoms): 47 s on 4 vCPUs (AMD EPYC).", "r²SCAN+rVV10 single point, 2 runs (44 atoms, 24 k-points, spin-polarised): 11 to 13 s each on 16 vCPUs.", "r²SCAN+rVV10 relaxation, 4 runs (44 atoms): from 7 s (24 k-points, 2 steps) to 36 s (24 k-points, 17 steps) on 16 vCPUs, summing to 75 s.", "r²SCAN+rVV10 single point with band energies, 3 runs (44 atoms, 24 k-points): from 7 s (bands at 30 k-points) to 25 s (bands at 115 k-points) on 16 vCPUs, summing to 41 s.", "Together these used 40 vCPU-minutes."]}}